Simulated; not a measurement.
{"formula": "Ca2Rh3IrAs4", "space_group": "P-4m2", "property": "Mössbauer parameters", "of": {"nucleus": "193Ir"}, "method": {"name": "r²SCAN", "program": "dft", "known_error": "These runs use's own PAW data, which differ from the ground state's."}, "notes": ["Spin–orbit coupling is left out, which can move the gradients at and beside Ir. In our tests it moved some heavy elements' by next to nothing, and Bi's in Bi₂Se₃ by over half."], "values": {"sites": {"Ir": {"isomer_shift_mm_per_s": -0.95, "quadrupole_splitting_mm_per_s": -0.48, "Vzz_1e21_V_per_m2": -3.14, "asymmetry": 0, "Vzz_axis": "along c"}}}, "structure": {"cell": {"a": 4.209, "c": 10.078}, "sites": [["Ca", "2g", 0, 0.5, 0.2563], ["Rh", "1a", 0, 0, 0], ["Rh", "2g", 0, 0.5, 0.6243], ["Ir", "1b", 0.5, 0.5, 0], ["As", "1c", 0.5, 0.5, 0.5], ["As", "1d", 0, 0, 0.5], ["As", "2g", 0, 0.5, 0.8638]], "relaxed_in": "r²SCAN", "starting_structure": "a calculated one from the Alexandria database"}, "ground_state": {"method": "r²SCAN", "program": "dft", "energy_above_hull_meV_per_atom": 62, "magnetic_order": "none"}, "notes_on_the_results": {"notes": ["The parameters are for atoms at rest. Velocities are for the γ ray of 73 keV. The splitting has the sign of eQVzz, for the ground level's tabulated quadrupole moment Q of +751 mb (Stone, IAEA, INDC(NDS)-0833, 2021).", "By Löwdin's projections in the DFT code, Ir's d orbitals hold 8.11 electrons, and dxy + dx²−y² − (dxz + dyz)/2 − dz² is −0.17, with z along the axis of Vzz. These counts move charge from anions to cations, so they compare only between sites with like neighbours, and to about 0.03 electron. A positive imbalance makes Vzz more positive, but uneven p orbitals, which aren't counted, often outweigh it.", "The isomer shift is against Ir metal, from the density at the nucleus by a straight line that is fitted to the measured shifts of 7 sites. So few sites make the known error itself unsure, and five of them are complex ions, which we calculated in salts of our own choice."]}, "run_times": {"this_property": ["r²SCAN single point with electric field gradients (10 atoms, 2,250 k-points): 2.3 min on 4 vCPUs (Intel Xeon).", "r²SCAN single point with electric field gradients on a coarser k-mesh as a check (10 atoms, 1,024 k-points): 79 s on 4 vCPUs (Intel Xeon).", "r²SCAN single point (10 atoms, 486 k-points): 48 s on 4 vCPUs (AMD EPYC).", "Together these used 18 vCPU-minutes."]}}